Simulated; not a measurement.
{"formula": "Cu2FeInS4", "space_group": "I-42m", "property": "electric field gradients and quadrupole couplings", "method": {"name": "r²SCAN", "program": "dft", "known_error": "In our tests on 74 crystals, none a known magnet or with a U, 83 quadrupole couplings lay typically 10% from the measured ones, but small ones can be far off, and in four salts with nearly degenerate d orbitals Fe's Mössbauer splittings were mostly 1.6 to 3 times too large."}, "notes": ["The gradients are for atoms at rest. Vzz is the tensor's principal value of largest size. A coupling is the size of eQVzz/h, for the isotope's tabulated quadrupole moment Q (Stone, IAEA, INDC(NDS)-0833, 2021).", "Spin–orbit coupling is left out, which can move the gradients at and beside In. In our tests it moved some heavy elements' by next to nothing, and Bi's in Bi₂Se₃ by over half.", "The gradients are those of the magnetic state, whose order, uneven filling of the orbitals or slight distortion can give a site a gradient or an asymmetry that the structure's symmetry forbids. Where it makes a site's atoms differ, the largest is given. An NQR line leaves out the hyperfine field of that order, which would split it.", "The remaining notes are on the crystal's structure and ground state.", "r²SCAN can choose the wrong magnetic order, or give one to a crystal that really has none."], "caution": "The crystal's structure or ground state is in some doubt; see the notes after the results.", "values": {"sites": {"Cu": {"Vzz_1e21_V_per_m2": -0.81, "asymmetry": 0.2, "Vzz_axis": "at 47° to its shortest bond (to S)", "isotope": "63Cu", "quadrupole_coupling_size_MHz": 4.3, "highest_NQR_line_MHz": 2.17}, "Fe": {"Vzz_1e21_V_per_m2": -0.78, "asymmetry": 0.34}, "In": {"Vzz_1e21_V_per_m2": 1.76, "asymmetry": 0.04, "isotope": "115In", "quadrupole_coupling_size_MHz": 32.8, "highest_NQR_line_MHz": 5.47}, "S": {"Vzz_1e21_V_per_m2": 5.43, "asymmetry": 0.18, "isotope": "33S", "quadrupole_coupling_size_MHz": 9.11, "highest_NQR_line_MHz": 4.58}}}, "structure": {"cell": {"a": 5.418, "c": 10.717}, "sites": [["Cu", "4d", 0, 0.5, 0.25], ["Fe", "2a", 0, 0, 0], ["In", "2b", 0, 0, 0.5], ["S", "8i", 0.234, 0.234, 0.1324]], "relaxed_in": "r²SCAN", "starting_structure": "a calculated one from the Alexandria database"}, "ground_state": {"method": "r²SCAN", "program": "dft", "energy_above_hull_meV_per_atom": 21, "magnetic_order": "antiferromagnetic"}, "notes_on_the_results": {"notes": ["By Löwdin's projections, Cu's d orbitals hold 9.75 electrons, and dxy + dx²−y² − (dxz + dyz)/2 − dz² is −0.03, with z along the axis of Vzz. These counts move charge from anions to cations, so they compare only between sites with like neighbours, and to about 0.03 electron. A positive imbalance makes Vzz more positive, but uneven p orbitals, which aren't counted, often outweigh it.", "The remaining notes are on the crystal's structure and ground state.", "A non-collinear magnetic order, of which none was calculated, is likely to be lower.", "Without a U, the gap in r²SCAN of a compound with moments on an open d shell can be several times too narrow."]}, "run_times": {"this_property": ["r²SCAN single point with electric field gradients (16 atoms, 300 k-points, spin-polarised): 1.9 min on 16 vCPUs (AMD EPYC).", "r²SCAN single point (16 atoms, 300 k-points, spin-polarised): 2.5 min on 16 vCPUs (AMD EPYC).", "Together these used 71 vCPU-minutes."]}}